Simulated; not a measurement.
{"formula": "PbEu2I6", "space_group": "R-3m", "property": "refractive index and optical absorption", "method": {"name": "r²SCAN+rVV10 by independent particles, moved to HSE06's gap, without excitons, local fields, phonons or spin–orbit coupling", "program": "dft", "known_error": "In our test on PbTe, whose gap spin–orbit coupling nearly closes, this method falsely made it a solar cell of 28% efficiency."}, "notes": ["Spin–orbit coupling, which is left out, may change the gap and this spectrum.", "The onsets share the error of HSE06's gap. In our tests on three rock-salt chalcogenides of divalent europium, HSE06's gap was 1 to 1.5 eV narrower than the measured one, and we have no test on its other compounds.", "Coordinates of k are in the reciprocal axes of the conventional cell.", "The remaining notes are on the crystal's structure and ground state.", "r²SCAN can make the volume of a compound of divalent Eu 5% too small.", "r²SCAN puts europium's filled 4f states too high, so the real gap may be much wider than r²SCAN's.", "With spin–orbit coupling a gap in r²SCAN+rVV10 is usually too narrow, so it needn't be nearer the real one than the gap without.", "r²SCAN+rVV10 can choose the wrong magnetic order, or give one to a crystal that really has none."], "caution": "Some of these results are doubtful; see the notes after them.", "structure": {"cell": {"a": 4.614, "c": 63.161}, "sites": [["Pb", "3a", 0, 0, 0], ["Eu", "6c", 0, 0, 0.4444], ["I", "6c", 0, 0, 0.0821], ["I", "6c", 0, 0, 0.1932], ["I", "6c", 0, 0, 0.304]], "relaxed_in": "r²SCAN+rVV10", "starting_structure": "a calculated one, made by putting other elements into a structure from the Materials Project or the Crystallography Open Database and relaxing it with the learned potential PET-OMat"}, "values": {"refractive_index_at_long_wavelengths": 2.04, "electronic_permittivity": 4.15, "refractive_index_at_589_nm": 2.13, "refractive_index_at_589_nm_by_polarisation": {"across c": 2.16, "along c": 2.06}, "birefringence_at_long_wavelengths": 0.065, "birefringence_at_589_nm": 0.096, "abbe_number": null, "onset_of_direct_absorption_at_1_per_μm_eV": 2.77, "onset_above_band_gap_eV": 0.51, "onset_of_direct_absorption_at_10_per_μm_eV": 5.22, "direct_absorption_at_589_nm_per_μm": 0, "efficiency_of_an_ideal_solar_cell_0.5_μm_thick_by_direct_absorption_percent": 7.7}, "ground_state": {"method": "r²SCAN+rVV10", "program": "dft", "energy_above_hull_meV_per_atom": 7, "magnetic_order": "ferromagnetic", "kind_of_order_is_decided_in_this_method": false}, "notes_on_the_results": {"notes": ["Spin–orbit coupling takes much of r²SCAN+rVV10's gap, so this spectrum, which lacks it, may be far from the real one.", "Every transition is moved up by 1.78 eV, which makes the least direct gap 2.25 eV, as in HSE06. That is also its band gap.", "The transition across r²SCAN+rVV10's least direct gap, at the zone-boundary point k = (0, 0, 1.5), is weak: its Kane energy 2|p|²/m is 0.02 eV, as a mean over polarisations (0.00 across c and 0.06 along c). That is summed over the 5 transitions within about 0.03 eV of the lowest. The first transition at that point whose mean Kane energy is 1 eV or more lies 1.52 eV higher.", "Direct absorption that is under 1 per μm, but can still matter in a thick piece, begins at the least direct gap of 2.25 eV.", "Some polarisation reaches 1 per μm at 2.76 eV, and at 2.85 eV all of them do, a spread of 0.09 eV. By axis, it is first reached at 2.76 eV across c and 2.85 eV along c.", "Up to 9 eV, the mean ε₂, smoothed by 0.1 eV, has peaks of 0.94 at 3.0 eV and 8.4 at 6.8 eV.", "The mean index rises by 0.0956 from 656 to 486 nm, for an Abbe number of 11.8, which doesn't count, since the crystal absorbs at or near those wavelengths.", "Sunlight (AM1.5G) offers 9.7 mA/cm² above the band gap of 2.25 eV, of which a film 500 nm thick on a mirror, with no reflection at its front, absorbs 4.3. With only the radiative loss of a perfect absorber with that gap, a film's efficiency would be 7.7%. That is as uncertain as the absorption near the edge.", "The shift exceeds the gap that it corrects, so the strength of the absorption near the edge is uncertain. Where that absorption is strong, the index is uncertain too, even at long wavelengths. In a magnet one shift for all transitions is crude, and those within an ion's own shell, which colour many such crystals, are missing. Local fields would lower the index and the absorption most for light polarised perpendicular to its layers. In our tests on four layered semiconductors, that index less the one within the layers was 0.2 to 0.6 too high, so a large birefringence may be half the real one, and a small one many times too small or of the wrong sign. With Pb, spin–orbit coupling could lower the edge by anything from almost nothing to about 1.2 eV, and no value from this spectrum is corrected for that. If p, d or f levels of Pb and I form a band edge, spin–orbit coupling mixes them, which can brighten a weak or forbidden transition, though not one that parity forbids, and can shrink the spread between polarisations. r²SCAN+rVV10 misplaces the f levels of Eu, so the transitions from or to them are unreliable.", "The remaining notes are on the crystal's structure and ground state.", "The magnetic order is undecided, since the lowest states are too close to rank with confidence."]}, "run_times": {"this_property": ["HSE06 single point with band energies (9 atoms, 25 k-points, bands at 5 k-points, spin-polarised): 45 s on 16 vCPUs (AMD EPYC).", "r²SCAN+rVV10 single point with independent-particle optics (9 atoms, 121 k-points, 171 bands, k·p interpolation between the k-points, spin-polarised): 45 s on 16 vCPUs (Intel Xeon).", "r²SCAN+rVV10 single point with independent-particle optics (9 atoms, 121 k-points, 1 k-point for the optics, 38 empty bands, spin-polarised): 54 s on 16 vCPUs (Intel Xeon).", "Together these used 38 vCPU-minutes."]}}